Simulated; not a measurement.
{"formula": "V", "space_group": "Im-3m", "property": "surface energy and work function", "of": {"face": "(1 0 0)", "termination": "V, with V at 1.49 Å beneath it as cut"}, "method": {"name": "r²SCAN on a slab", "program": "dft", "known_error": "In our r²SCAN tests, work functions were 0.2 eV too low on average and up to 0.7 (37 faces of 16 crystals), and five elements' mean surface energies within 21% of measurement; compounds' are untested."}, "notes": ["The surface stress is rough: in our test on one face of a metal, it went from 0.8 to 1.9 N/m with the mesh and the thickness.", "The cut breaks 67.5 V–V (2.58 to 2.98 Å) bonds per nm², for the two new faces together.", "The slab is bare and stoichiometric. A learned potential (PET-OMat) chose its cut and starting positions, from which r²SCAN relaxed it. A reconstruction may have been missed, and no other thickness was tried."], "structure": {"cell": {"a": 2.982}, "sites": [["V", "2a", 0, 0, 0]], "relaxed_in": "r²SCAN", "starting_structure": "a measured one from the Crystallography Open Database", "slab": {"atoms": 10, "thickness_A": 14.9, "surface_cell": {"a": 2.98, "b": 2.98, "gamma": 90.0}}}, "values": {"surface_energy_J_per_m2": 2.6, "work_function_eV": 3.73, "tensile_surface_stress_averaged_over_directions_N_per_m": 1.7, "outer_atoms_move_out_from_slab_middle_A": {"V": -0.17}}, "measured": ["The measured work function is 4.3 ± 0.1 eV, at room temperature, by photoelectric yield, on a polycrystalline film (Eastman, Physical Review B, 1970).", "A measured value depends on the face, and on how clean and flat the surface was.", "Measured on V (bcc, Im-3m): mean surface energy 2.5 J/m².", "Measured on V (Im-3m): work function 4.3 eV (bulk).", "Measured on V (bcc, Im-3m): work function 4.3 eV (photoelectric emission).", "Measured on V (Im-3m): work function 4.12 eV (thermionic)."], "ground_state": {"method": "r²SCAN", "program": "dft", "energy_above_hull_meV_per_atom": 0, "magnetic_order": "none"}, "run_times": {"this_property": ["The learned potential PET-OMat, screening and relaxations of candidate slabs, 3 runs (at most 112 atoms): from 19 s (1 face) to 28 s (7 faces) on 16 vCPUs, summing to 68 s.", "r²SCAN relaxation in a fixed cell (7 atoms, 196 k-points, cell with vacuum, 4 steps): 27 s on 4 vCPUs (AMD EPYC).", "r²SCAN relaxation in a fixed cell, 3 runs (cell with vacuum): from 20 s (10 atoms, 169 k-points, 4 steps) to 6.9 min (26 atoms, 70 k-points, 7 steps) on 16 vCPUs, summing to 8.0 min.", "r²SCAN single point, 5 runs: from 20 s (1 atom, 13,671 k-points) to 29 s (10 atoms, 361 k-points, cell with vacuum) on 4 vCPUs, summing to 2.0 min.", "r²SCAN single point, 3 runs: from 22 s (2 atoms, 7,938 k-points) to 1.9 min (26 atoms, 147 k-points, cell with vacuum) on 16 vCPUs, summing to 2.7 min.", "Together these used 3.3 vCPU-hours.", "These runs were for 4 cuts of its faces together."]}}